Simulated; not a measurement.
{"formula": "Li2CeP2", "space_group": "P-3m1", "property": "surface energy and band edges", "of": {"face": "(0 0 0 1)", "termination": "Li, with P at 0.98 Å beneath it as cut"}, "method": {"name": "r²SCAN on a slab, with HSE06 for the band edges that are marked so", "program": "dft", "known_error": "In our tests on ten faces, ionisation energies were on average 0.4 eV off in HSE06 and 0.8 in r²SCAN, and up to 1.1 and 1.7 too low (MgO), and seven faces' affinities 0.3 and 0.4 eV off on average, and up to 0.9 and 1.2; the surface energy is untested."}, "notes": ["The cut breaks 13.4 Li–P (2.60 Å) bonds per nm², for the two new faces together.", "The slab is bare and stoichiometric. A learned potential (PET-OMat) chose its cut and starting positions, from which r²SCAN relaxed it, with its middle held. A reconstruction may have been missed.", "The remaining notes are on the crystal's structure and ground state.", "r²SCAN leaves the 4f electron of trivalent Ce at the Fermi level, which can make an insulator a metal. A partly filled 4f shell has several states in r²SCAN, and a calculation can end in one that is up to 0.1 eV per atom above the lowest."], "caution": "The crystal's structure or ground state is in some doubt; see the notes after the results.", "values": {"surface_energy_J_per_m2": 0.38, "ionisation_energy_eV": 3.81, "electron_affinity_eV": 2.88, "ionisation_energy_hse06_eV": 3.95, "electron_affinity_hse06_eV": 2.48, "gap_at_face_eV": 0.92, "tensile_surface_stress_averaged_over_directions_N_per_m": 0.3, "outer_atoms_move_out_from_slab_middle_A": {"Li": -0.11}}, "structure": {"cell": {"a": 4.152, "c": 6.656}, "sites": [["Li", "2d", "1/3", "2/3", 0.3787], ["Ce", "1a", 0, 0, 0], ["P", "2d", "1/3", "2/3", 0.7687]], "relaxed_in": "r²SCAN", "starting_structure": "a calculated one from the Materials Project", "slab": {"atoms": 15, "thickness_A": 20.0, "surface_cell": {"a": 4.15, "b": 4.15, "gamma": 120.0}}}, "ground_state": {"method": "r²SCAN", "program": "dft", "energy_above_hull_meV_per_atom": 10, "magnetic_order": "none"}, "notes_on_the_results": {"notes": ["The remaining notes are on the crystal's structure and ground state.", "At its size, the gap in r²SCAN is typically 20 to 40% too narrow, by our tests, and can be under half the real one.", "Its Ce comes out tetravalent, with no moment, which is doubtful in a compound without N, O, F or Cl: in our tests Ce was trivalent in all 30 such compounds that had a gap and a measured structure, though most of their formulas ask for that. So the real crystal, if it exists, may have moments on Ce, and then a narrower gap or none, whatever the method's usual error."]}, "run_times": {"this_property": ["The learned potential PET-OMat, first guess at the structure, which DFT may not use (5 atoms): 9 s on 4 vCPUs (Intel Xeon).", "The learned potential PET-OMat, screening and relaxations of candidate slabs, 3 runs (at most 128 atoms): from 27 s (1 face) to 2.2 min (12 faces) on 16 vCPUs (AMD EPYC), summing to 3.1 min.", "r²SCAN relaxation in a fixed cell (10 atoms, 36 k-points, cell with vacuum, 3 steps): 6 s on 4 vCPUs (Intel Xeon 6975P-C).", "r²SCAN relaxation in a fixed cell, 5 runs (cell with vacuum): from 10 s (15 atoms, 36 k-points, 2 steps) to 42 s (30 atoms, 18 k-points, 4 steps) on 16 vCPUs (Intel Xeon), summing to 2.0 min.", "r²SCAN single point, 8 runs: from 8 s (10 atoms, 49 k-points, cell with vacuum) to 39 s (30 atoms, 8 k-points, cell with vacuum) on 4 vCPUs (Intel Xeon), summing to 2.6 min.", "r²SCAN single point, 4 runs (cell with vacuum): from 15 s (25 atoms, 28 k-points) to 30 s (35 atoms, 28 k-points) on 16 vCPUs (Intel Xeon), summing to 93 s.", "r²SCAN single point with band energies, 3 runs: from 6 s (5 atoms, 196 k-points, bands at 1 k-point) to 29 s (15 atoms, 49 k-points, bands at 16 k-points, cell with vacuum) on 4 vCPUs (Intel Xeon), summing to 42 s.", "r²SCAN single point with band energies, 2 runs (cell with vacuum): 41 s (45 atoms, 21 k-points, bands at 21 k-points) and 54 s (35 atoms, 28 k-points, bands at 32 k-points) on 16 vCPUs (Intel Xeon).", "HSE06 single point with band energies (5 atoms, 196 k-points, bands at 5 k-points): 61 s on 16 vCPUs (Intel Xeon).", "HSE06 single point, 3 runs (cell with vacuum): from 29 s (10 atoms, 16 k-points) to 19 min (30 atoms, 8 k-points) on 16 vCPUs (Intel Xeon), summing to 34 min.", "Together these used 12 vCPU-hours.", "These runs were for 3 cuts of its faces together."]}}